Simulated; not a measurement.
{"formula": "Yb2Sn", "space_group": "P6_3/mmc", "property": "surface energy and work function", "of": {"face": "(0 0 0 1)", "termination": "half a plane of Yb, with YbSn at 1.71 Å beneath it as cut"}, "method": {"name": "r²SCAN on a slab", "program": "dft", "known_error": "In our r²SCAN tests, work functions were 0.2 eV too low on average and up to 0.7 (37 faces of 16 crystals), and five elements' mean surface energies within 21% of measurement; compounds' are untested."}, "notes": ["The surface stress is rough: in our test on one face of a metal, it went from 0.8 to 1.9 N/m with the mesh and the thickness.", "The cut leaves half of one plane on each side, and a face that ends in a whole plane can have very different values.", "The cut breaks 20.4 Yb–Sn (3.42 to 3.52 Å) and 16.3 Yb–Yb (3.42 to 3.52 Å) bonds per nm², for the two new faces together.", "The slab is bare and stoichiometric. A learned potential (PET-OMat) chose its cut and starting positions, from which r²SCAN relaxed it. A reconstruction may have been missed, and no other thickness was tried.", "The values leave out spin–orbit coupling.", "The remaining notes are on the crystal's structure and ground state.", "r²SCAN binds trivalent Yb too weakly, by about 0.6 eV for each Yb atom beyond its usual error, and divalent YbCl₂ by 0.4, in our tests against measurement. It also puts Yb's filled 4f levels too high, which narrows the gap of a compound of divalent Yb or closes it."], "caution": "The crystal's structure or ground state is in some doubt; see the notes after the results.", "structure": {"cell": {"a": 5.323, "c": 6.847}, "sites": [["Yb", "2a", 0, 0, 0], ["Yb", "2c", "1/3", "2/3", 0.25], ["Sn", "2d", "1/3", "2/3", 0.75]], "relaxed_in": "r²SCAN", "starting_structure": "a measured one from the Crystallography Open Database", "slab": {"atoms": 24, "thickness_A": 13.7, "surface_cell": {"a": 5.32, "b": 9.22, "gamma": 90.0}}}, "values": {"surface_energy_J_per_m2": 0.88, "work_function_eV": 2.38, "tensile_surface_stress_averaged_over_directions_N_per_m": 0.3, "outer_atoms_move_out_from_slab_middle_A": {"Yb": -0.08}}, "ground_state": {"method": "r²SCAN", "program": "dft", "energy_above_hull_meV_per_atom": 0, "magnetic_order": "none"}, "notes_on_the_results": {"notes": ["Another cut of this face gives 0.91 J/m², as the mean of its two sides.", "The remaining notes are on the crystal's structure and ground state.", "One compound that might be among its lowest competing phases, Yb₅Sn₃ (from the Materials Project, space group P6_3/mcm, with 16 atoms in its primitive cell), went uncalculated, so the energy above the hull may be too low.", "Learned potentials relaxed some other structures of this formula and put them higher, and DFT didn't calculate them, so one may still be lower.", "Spin–orbit coupling takes the ground state's density of states at the Fermi level from 0.73 to 7.49 per eV per atom. So large a change may come from a sharp peak, and is then unreliable."]}, "run_times": {"this_property": ["The learned potential PET-OMat, first guess at the structure, which DFT may not use (6 atoms): 16 s on 4 vCPUs (AMD EPYC).", "The learned potential PET-OMat, screening and relaxations of candidate slabs, 3 runs (at most 112 atoms): from 18 s (1 face) to 2.0 min (13 faces) on 16 vCPUs, summing to 3.0 min.", "r²SCAN relaxation in a fixed cell, 5 runs (cell with vacuum): from 9 s (12 atoms, 49 k-points, 5 steps) to 86 s (36 atoms, 24 k-points, 4 steps) on 16 vCPUs, summing to 3.3 min.", "r²SCAN single point, 6 runs: from 14 s (18 atoms, 88 k-points, cell with vacuum) to 54 s (36 atoms, 48 k-points, cell with vacuum) on 16 vCPUs, summing to 2.7 min.", "r²SCAN single point, 4 runs: from 23 s (6 atoms, 1,210 k-points) to 87 s (6 atoms, 1,200 k-points) on 4 vCPUs (Intel Xeon), summing to 4.2 min.", "Together these used 2.7 vCPU-hours.", "These runs were for 5 cuts of its faces together."]}}